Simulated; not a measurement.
{"formula": "Sc2Ru2Ga", "space_group": "P4/mbm", "property": "orbital make-up of the electronic states", "method": {"name": "r²SCAN, with Löwdin's projections of the states", "program": "our DFT code", "known_error": "In our tests on 61 crystals, our DFT code and VASP agreed within 0.05 eV on a centre and 1 point on a share nine times in ten, but another choice of orbitals often changes a share by 10 to 60% of itself, and typically moves a centre by 0.1 eV, or by 0.3 for an early metal's d and 0.7 for a metal's p."}, "notes": ["Our DFT code projects the states on free atoms' orbitals, made orthogonal by Löwdin's method, and our own script averages over energy, so counts and shares are approximate.", "A shell's centre is the mean energy of the middle 80% of its filled states, over all its element's atoms, and its marks are the means around their 10% and 90% points. Its count includes its share of the bonds, so a formally empty shell has one too.", "Energies are from the Fermi level, and states are counted down to −12 eV, or −17 for Sc 3d, Ga 4s and Ga 4p. A shell may have gaps between its marks, so its centre is a mean and needn't be a level. Weight in a distant band can pull a mark far out, and the centre too.", "Densities of states are of both spins, and are converged to about 5%, except beside narrow peaks and in dips. Those at the Fermi level are averaged over about 0.1 eV, so beside a steep edge they take in its tail.", "The rest of the states lies in shells that aren't named, such as most elements' outer s, or in no orbital, as between the atoms. Most metals' empty p shells aren't projected on, so their neighbours' counts and shares take in part of that weight.", "The d shell of Sc is wide enough to take in part of the neighbours' states, so its weight in the filled states and at the Fermi level can be too high."], "values": {"filled_shells": {"Sc 3d": {"electrons_per_atom": 1.7, "centre_eV": -2.42, "lower_mark_eV": -4.4, "upper_mark_eV": -0.6}, "Ru 4d": {"electrons_per_atom": 7.6, "centre_eV": -2.3, "lower_mark_eV": -3.8, "upper_mark_eV": -0.8}, "Ga 4s": {"electrons_per_atom": 1.2, "centre_eV": -7.2, "lower_mark_eV": -8.1, "upper_mark_eV": -4.2}, "Ga 4p": {"electrons_per_atom": 2.3, "centre_eV": -3.09, "lower_mark_eV": -4.6, "upper_mark_eV": -1.1}}, "states_at_the_fermi_level_per_eV_per_atom": 0.37, "mean_states_per_eV_per_atom_in_ranges_from_the_fermi_level": {"−1.5 to 0 eV": 0.76, "−0.3 to 0 eV": 0.42, "0 to 0.3 eV": 0.37, "0 to 1.5 eV": 0.86}, "shares_at_the_fermi_level_percent": {"Sc 3d": 36, "Ru 4d": 34, "Ga 4p": 14, "Ga 4s": 1, "the rest": 15}, "states_at_the_fermi_level_per_eV_per_atom_of_its_element": {"Sc 3d": 0.33, "Ru 4d": 0.31, "Ga 4s": 0.013, "Ga 4p": 0.25}}, "structure": {"cell": {"a": 6.564, "c": 3.992}, "sites": [["Sc", "4g", 0.1717, 0.6717, 0], ["Ru", "4h", 0.3579, 0.8579, 0.5], ["Ga", "2b", 0, 0, 0.5]], "relaxed_in": "r²SCAN", "starting_structure": "a calculated one from the Alexandria database"}, "ground_state": {"method": "r²SCAN", "program": "our DFT code", "energy_above_hull_meV_per_atom": 75, "magnetic_order": "none"}, "notes_on_the_results": {"notes": ["Within 1.5 eV of the Fermi level the density of states, per eV and atom and averaged over about 0.1 eV, is highest (1.62) at −1.20 eV. It stays above half of that from −1.43 to −1.07 eV. Within 1.5 eV of the Fermi level it is lowest (0.37) at the Fermi level."]}, "run_times": {"this_property": ["Our DFT code, r²SCAN single point with density of states (10 atoms, 324 k-points, 1,700-point k-mesh for the density of states): 38 s on 16 vCPUs (Intel Xeon)."]}}